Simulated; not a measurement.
{"material": "Pm-3n Nb₃Te(110) on I4/mmm Pt₂Si(101)", "family": "joints between two conductors", "design": {"substrate": "Pt2Si", "film": "Nb3Te", "fit": 1}, "method": "One abrupt interface between two stoichiometric slabs in vacuum, at 0 K, with the film strained to the substrate. Indices are on the axes of each space group's standard setting. Each crystal was relaxed beforehand in r²SCAN+rVV10 in VASP. The learned potential PET-MAD ranked its faces and endings, and with D3 chose the arrangement, and but for magnetic metals and some other magnets set the film's thinning and inner displacements and each slab's far face, which DFT holds as they are. r²SCAN+rVV10 in our DFT code (PAW, 480 eV, dipole correction) relaxed up to 6 Å on each side of the interface, and the same atoms of each slab alone, for up to three pairs of endings. The values are those of the pair with the highest work of separation less the cost of its two cuts, which is the potential's less what the bare slabs gain in DFT.", "check_against_measurements": {"summary": "The works were compared with published values for 30 pairs. The 6 pairs of solid elements, whose values rest on estimated surface energies, were 0.27 J/m² off (root mean square), but the 24 of a metal on a carbide, nitride or boride, mostly measured as liquid drops and then raised by 28% (the median by which the solid metals' calculated surface energies exceed their liquids' measured surface tensions), were 1.3 J/m² too high on average, and their differences hardly beat predicting none (1.15 against 1.26 J/m²). The work functions of 41 faces, nearly all of elements, were 0.31 eV off, and 0.11 eV too low on average. Works between other compounds, and the distance, are unchecked. About a fifth of the library was added after this comparison: most of its magnets, ordered alloys and semimetals, every crystal of over 24 atoms, and those with Pr, Nd or a noble gas.", "properties": {"work of separation": {"bar": "missed, with an error in a change of 1.18 J/m², against a bar of 0.45 and 1.44 for predicting no change", "least_change_taken_as_resolved": "1.45 J/m²"}, "contact potential": {"bar": "missed, with an error in a change of 0.41 eV, against a bar of 0.30 and 0.82 for predicting no change", "least_change_taken_as_resolved": "0.45 eV"}}}, "warnings": ["Nothing tests how far the two crystals would react in time, or whether this interface could be grown. Other faces, endings or oxygen contents can give very different values."], "caution": "Some of these results are doubtful; see the notes after them.", "substrate": {"formula": "Pt2Si", "space_group": "I4/mmm", "lattice_lengths_A": [3.938, 3.938, 5.954], "face": "(101)", "cells_in_the_ending": 1, "outer_planes_before_relaxing": "Pt, Si at 0.8 Å, Pt at 1.6 Å", "on_the_relaxed_bare_face": "each element's outermost atom lies at a depth of 0.0 Å for Pt and 0.5 Å for Si", "bare_work_function_eV": 5.04}, "film": {"formula": "Nb3Te", "space_group": "Pm-3n", "lattice_lengths_A": [5.254, 5.254, 5.254], "face": "(110)", "cells_in_the_ending": 1, "outer_planes_before_relaxing": "Nb₂, Nb₂ at 0.9 Å, Nb₂ at 1.9 Å, Te₂ at 2.8 Å", "on_the_relaxed_bare_face": "each element's outermost atom lies at a depth of 0.0 Å for Nb and 2.7 Å for Te", "note": "The lattice lengths are the unstrained crystal's, and the bare levels the strained film's.", "bare_work_function_eV": 3.67}, "fit": "3 cells of Nb₃Te(110) on 8 of Pt₂Si(101), with [1-10] along [10-1], in 112.4 Å² and 192 atoms; the film is strained by −0.1% and −3.9% in the plane and +1.9% along its normal", "values": {"work_of_separation_J_per_m2": 4.51, "shortest_distance_across_A": 2.59, "contact_potential_eV": -1.37}, "standard_errors": {}, "definitions": {"work_of_separation_J_per_m2": "The energy to part the interface into two relaxed slabs, with the film still strained.", "shortest_distance_across_A": "The shortest distance between an atom of the substrate and one of the film.", "contact_potential_eV": "The film's work function less the substrate's, on the bare faces that join."}, "search": ["the learned potential PET-MAD, with D3's dispersion, relaxed 32 placings of 3 pairs of endings, and has a work of separation of 4.96 J/m² for this one", "Pt₂Si ends, before relaxing and in one cell of its face, in Pt, Si at 0.8 Å, Pt at 1.6 Å", "Nb₃Te ends, before relaxing and in one cell of its face, in Nb₂, Nb₂ at 0.9 Å, Nb₂ at 1.9 Å, Te₂ at 2.8 Å"], "other_endings": [], "bonding": "shortest distance across 2.59 Å (Nb–Si, the film's atom first); contacts within 1.17 times their covalent radii and 0.7 Å of both atoms' shortest: Nb–Si 15.1 per nm² at 2.59–3.11 Å, Nb–Pt 40.9 per nm² at 2.60–3.39 Å", "structure": {"cell_A": [[0.0, 7.139, 0.0], [-15.752, 0.0, 0.0], [0.0, 0.0, 40.32]], "symbols": "Pt Si Pt Pt Si Pt Pt Si Pt Pt Si Pt Pt Si Pt Pt Si Pt Pt Si Pt Pt Si Pt Pt Si Pt Pt Si Pt Pt Si Pt Pt Si Pt Pt Si Pt Pt Si Pt Pt Si Pt Pt Si Pt Pt Si Pt Pt Si Pt Pt Si Pt Pt Si Pt Pt Si Pt Pt Si Pt Pt Si Pt Pt Si Pt Pt Si Pt Pt Si Pt Pt Si Pt Pt Si Pt Pt Si Pt Pt Si Pt Pt Si Pt Pt Si Pt Te Te Nb Nb Nb Nb Nb Nb Te Te Nb Nb Nb Nb Nb Nb Te Te Nb Nb Nb Nb Nb Nb Te Te Nb Nb Nb Nb Nb Nb Te Te Nb Nb Nb Nb Nb Nb Te Te Nb Nb Nb Nb Nb Nb Te Te Nb Nb Nb Nb Nb Nb Te Te Nb Nb Nb Nb Nb Nb Te Te Nb Nb Nb Nb Nb Nb Te Te Nb Nb Nb Nb Nb Nb Te Te Nb Nb Nb Nb Nb Nb Te Te Nb Nb Nb Nb Nb Nb", "substrate_atoms": 96, "positions_from_the_learned_potential_A": [[-11.82, 5.16, 6.83], [-9.85, 3.95, 7.31], [-9.85, 6.36, 8.27], [-9.85, 3.99, 9.84], [-9.85, 6.34, 10.68], [-11.81, 5.12, 11.48], [-9.84, 6.21, 13.12], [-11.75, 4.97, 13.95], [-9.78, 3.8, 14.92], [-11.89, 4.97, 16.38], [-13.49, 4.1, 17.86], [-10.39, 5.74, 18.54], [-9.85, 1.59, 6.83], [-7.88, 0.38, 7.31], [-7.88, 2.79, 8.27], [-7.88, 0.42, 9.84], [-7.88, 2.77, 10.68], [-9.84, 1.55, 11.48], [-7.88, 2.64, 13.12], [-9.84, 1.47, 13.95], [-7.89, 0.18, 14.66], [-9.82, 1.31, 16.42], [-11.8, 0.24, 17.16], [-7.9, 1.88, 18.39], [-7.88, 5.16, 6.83], [-5.91, 3.95, 7.31], [-5.91, 6.36, 8.27], [-5.91, 3.99, 9.84], [-5.91, 6.34, 10.68], [-7.88, 5.12, 11.48], [-5.91, 6.21, 13.12], [-7.87, 4.98, 13.99], [-6.09, 3.67, 14.95], [-7.96, 4.52, 17.56], [-10.19, 3.48, 17.48], [-5.4, 5.7, 18.43], [-5.91, 1.59, 6.83], [-3.94, 0.38, 7.31], [-3.94, 2.79, 8.27], [-3.94, 0.42, 9.84], [-3.94, 2.77, 10.68], [-5.91, 1.55, 11.48], [-3.94, 2.64, 13.12], [-5.9, 1.43, 13.98], [-3.93, 0.2, 14.76], [-5.96, 1.08, 16.48], [-7.99, 6.92, 16.96], [-2.81, 1.89, 18.72], [-3.94, 5.16, 6.83], [-1.97, 3.95, 7.31], [-1.97, 6.36, 8.27], [-1.97, 3.99, 9.84], [-1.97, 6.34, 10.68], [-3.94, 5.12, 11.48], [-1.97, 6.21, 13.12], [-4.07, 4.96, 14.09], [-1.98, 3.89, 14.63], [-3.99, 4.29, 16.5], [-5.87, 3.32, 17.53], [-1.92, 6.07, 16.55], [-1.97, 1.59, 6.83], [-0.0, 0.38, 7.31], [-0.0, 2.79, 8.27], [-0.0, 0.42, 9.84], [-0.0, 2.77, 10.68], [-1.97, 1.55, 11.48], [-0.0, 2.64, 13.12], [-2.0, 1.48, 13.88], [-0.02, 0.28, 14.6], [-1.89, 1.72, 16.24], [-3.88, 0.17, 17.2], [-15.6, 2.99, 17.73], [-0.0, 5.16, 6.83], [-13.78, 3.95, 7.31], [-13.78, 6.36, 8.27], [-13.78, 3.99, 9.84], [-13.78, 6.34, 10.68], [-0.0, 5.12, 11.48], [-13.78, 6.21, 13.12], [-15.7, 4.99, 14.05], [-13.7, 3.72, 14.66], [-14.8, 5.45, 16.32], [-2.02, 3.99, 17.78], [-0.14, 5.6, 18.74], [-13.79, 1.59, 6.83], [-11.82, 0.38, 7.31], [-11.82, 2.79, 8.27], [-11.81, 0.42, 9.84], [-11.81, 2.77, 10.68], [-13.78, 1.55, 11.48], [-11.81, 2.64, 13.12], [-13.76, 1.43, 13.89], [-11.79, 0.2, 14.72], [-13.82, 1.32, 16.26], [-0.07, 0.4, 17.08], [-13.02, 1.94, 18.7], [-0.03, 5.61, 33.49], [-2.66, 1.96, 33.49], [-2.65, 4.78, 32.49], [-0.03, 2.79, 32.49], [-1.34, 0.21, 31.52], [-3.96, 0.21, 31.52], [-2.65, 2.91, 30.69], [-0.03, 4.65, 30.69], [-0.03, 2.0, 29.7], [-2.65, 5.56, 29.7], [-2.65, 1.12, 28.76], [-0.03, 6.44, 28.76], [-1.34, 3.78, 27.83], [-3.96, 3.78, 27.83], [-2.65, 6.44, 26.89], [-0.03, 1.12, 26.89], [-0.03, 5.57, 25.94], [-2.65, 2.0, 25.93], [-2.65, 4.69, 24.98], [-0.03, 2.87, 24.98], [-1.35, 0.2, 24.08], [-3.97, 0.21, 24.05], [-2.68, 2.86, 23.12], [-0.02, 4.68, 23.15], [-0.02, 2.0, 22.23], [-2.68, 5.53, 22.17], [-2.66, 1.03, 21.26], [-0.02, 6.46, 21.35], [-1.35, 3.72, 20.38], [-3.99, 3.84, 20.21], [-2.73, 6.26, 19.35], [-0.01, 1.13, 19.57], [-5.28, 5.61, 33.49], [-7.91, 1.96, 33.49], [-7.9, 4.78, 32.49], [-5.28, 2.79, 32.49], [-6.59, 0.21, 31.52], [-9.21, 0.21, 31.52], [-7.9, 2.91, 30.69], [-5.28, 4.65, 30.69], [-5.28, 2.0, 29.7], [-7.9, 5.56, 29.7], [-7.9, 1.12, 28.76], [-5.28, 6.44, 28.76], [-6.59, 3.78, 27.83], [-9.22, 3.78, 27.83], [-7.9, 6.44, 26.89], [-5.28, 1.12, 26.89], [-5.28, 5.57, 25.94], [-7.9, 2.0, 25.93], [-7.9, 4.69, 24.98], [-5.28, 2.87, 24.98], [-6.59, 0.22, 24.04], [-9.21, 0.22, 24.04], [-7.9, 2.88, 23.11], [-5.29, 4.7, 23.1], [-5.28, 2.02, 22.12], [-7.9, 5.55, 22.16], [-7.91, 1.13, 21.22], [-5.29, 6.49, 21.18], [-6.6, 3.78, 20.19], [-9.22, 3.79, 20.18], [-7.88, 6.4, 19.5], [-5.36, 1.25, 19.29], [-10.53, 5.61, 33.49], [-13.16, 1.96, 33.49], [-13.15, 4.78, 32.49], [-10.53, 2.79, 32.49], [-11.84, 0.21, 31.52], [-14.46, 0.21, 31.52], [-13.15, 2.91, 30.69], [-10.53, 4.65, 30.69], [-10.53, 2.0, 29.7], [-13.15, 5.56, 29.7], [-13.15, 1.12, 28.76], [-10.53, 6.44, 28.76], [-11.84, 3.78, 27.83], [-14.47, 3.78, 27.83], [-13.15, 6.44, 26.89], [-10.53, 1.12, 26.89], [-10.53, 5.57, 25.94], [-13.15, 2.0, 25.93], [-13.15, 4.69, 24.98], [-10.53, 2.87, 24.98], [-11.83, 0.22, 24.06], [-14.46, 0.2, 24.08], [-13.13, 2.87, 23.12], [-10.52, 4.71, 23.1], [-10.53, 2.04, 22.13], [-13.13, 5.56, 22.16], [-13.15, 1.06, 21.24], [-10.52, 6.53, 21.19], [-11.82, 3.86, 20.26], [-14.46, 3.76, 20.35], [-13.14, 6.31, 19.25], [-10.45, 1.32, 19.29]], "relaxed_positions_A": [[-11.82, 5.16, 6.83], [-9.85, 3.95, 7.31], [-9.85, 6.36, 8.27], [-9.85, 3.99, 9.84], [-9.85, 6.34, 10.68], [-11.81, 5.12, 11.48], [-9.84, 6.21, 13.12], [-11.86, 4.98, 14.02], [-9.85, 3.84, 14.69], [-11.72, 4.87, 16.53], [-13.6, 4.18, 17.68], [-10.01, 5.76, 18.52], [-9.85, 1.59, 6.83], [-7.88, 0.38, 7.31], [-7.88, 2.79, 8.27], [-7.88, 0.42, 9.84], [-7.88, 2.77, 10.68], [-9.84, 1.55, 11.48], [-7.88, 2.64, 13.12], [-9.84, 1.45, 13.93], [-7.91, 0.19, 14.74], [-9.98, 1.64, 16.38], [-11.66, 0.13, 17.14], [-7.59, 2.0, 18.52], [-7.88, 5.16, 6.83], [-5.91, 3.95, 7.31], [-5.91, 6.36, 8.27], [-5.91, 3.99, 9.84], [-5.91, 6.34, 10.68], [-7.88, 5.12, 11.48], [-5.91, 6.21, 13.12], [-7.81, 4.97, 14.03], [-5.93, 3.69, 15.0], [-8.1, 4.93, 16.53], [-9.84, 3.56, 17.72], [-4.89, 5.63, 18.59], [-5.91, 1.59, 6.83], [-3.94, 0.38, 7.31], [-3.94, 2.79, 8.27], [-3.94, 0.42, 9.84], [-3.94, 2.77, 10.68], [-5.91, 1.55, 11.48], [-3.94, 2.64, 13.12], [-5.93, 1.45, 14.09], [-3.95, 0.24, 14.72], [-5.96, 0.89, 16.63], [-8.34, 7.27, 17.11], [-2.31, 1.82, 18.82], [-3.94, 5.16, 6.83], [-1.97, 3.95, 7.31], [-1.97, 6.36, 8.27], [-1.97, 3.99, 9.84], [-1.97, 6.34, 10.68], [-3.94, 5.12, 11.48], [-1.97, 6.21, 13.12], [-4.04, 4.97, 14.12], [-1.99, 3.82, 14.59], [-4.15, 3.04, 17.14], [-6.31, 3.88, 17.64], [-3.06, 5.45, 16.49], [-1.97, 1.59, 6.83], [-0.0, 0.38, 7.31], [-0.0, 2.79, 8.27], [-0.0, 0.42, 9.84], [-0.0, 2.77, 10.68], [-1.97, 1.55, 11.48], [0.0, 2.64, 13.12], [-1.99, 1.43, 13.86], [0.02, 0.24, 14.62], [-1.83, 1.52, 16.19], [-3.71, 0.44, 17.23], [-15.57, 2.83, 17.7], [-0.0, 5.16, 6.83], [-13.78, 3.95, 7.31], [-13.78, 6.36, 8.27], [-13.78, 3.99, 9.84], [-13.78, 6.34, 10.68], [0.0, 5.12, 11.48], [-13.78, 6.21, 13.12], [-15.7, 4.97, 13.88], [-13.77, 3.78, 14.91], [-15.95, 5.08, 16.2], [-1.89, 4.07, 17.94], [0.4, 5.6, 18.76], [-13.79, 1.59, 6.83], [-11.82, 0.38, 7.31], [-11.82, 2.79, 8.27], [-11.81, 0.42, 9.84], [-11.81, 2.77, 10.68], [-13.78, 1.55, 11.48], [-11.81, 2.64, 13.12], [-13.76, 1.49, 13.96], [-11.79, 0.2, 14.71], [-13.76, 1.19, 16.33], [-0.02, 0.21, 17.05], [-12.76, 1.99, 18.63], [0.38, 5.59, 33.59], [-2.26, 1.94, 33.59], [-2.25, 4.76, 32.59], [0.37, 2.77, 32.59], [-0.94, 0.2, 31.62], [-3.56, 0.2, 31.62], [-2.25, 2.89, 30.79], [0.38, 4.64, 30.79], [0.38, 1.98, 29.8], [-2.25, 5.55, 29.8], [-2.25, 1.1, 28.86], [0.38, 6.42, 28.86], [-0.94, 3.76, 27.93], [-3.56, 3.76, 27.93], [-2.25, 6.42, 26.99], [0.38, 1.1, 26.99], [0.38, 5.55, 26.04], [-2.25, 1.98, 26.03], [-2.25, 4.67, 25.08], [0.38, 2.86, 25.08], [-0.94, 0.19, 24.18], [-3.57, 0.19, 24.16], [-2.25, 2.84, 23.21], [0.4, 4.65, 23.22], [0.38, 1.95, 22.3], [-2.27, 5.51, 22.28], [-2.25, 0.99, 21.37], [0.36, 6.42, 21.4], [-0.94, 3.73, 20.45], [-3.56, 3.78, 20.39], [-2.3, 6.29, 19.39], [0.43, 1.06, 19.6], [-4.87, 5.59, 33.59], [-7.51, 1.94, 33.59], [-7.5, 4.76, 32.59], [-4.88, 2.77, 32.59], [-6.19, 0.2, 31.62], [-8.81, 0.2, 31.62], [-7.5, 2.89, 30.79], [-4.87, 4.64, 30.79], [-4.87, 1.98, 29.8], [-7.5, 5.55, 29.8], [-7.5, 1.1, 28.86], [-4.87, 6.42, 28.86], [-6.19, 3.76, 27.93], [-8.81, 3.76, 27.93], [-7.5, 6.42, 26.99], [-4.87, 1.1, 26.99], [-4.87, 5.55, 26.04], [-7.5, 1.98, 26.03], [-7.5, 4.67, 25.08], [-4.87, 2.86, 25.08], [-6.19, 0.2, 24.15], [-8.82, 0.21, 24.13], [-7.51, 2.87, 23.18], [-4.91, 4.68, 23.18], [-4.88, 1.99, 22.25], [-7.51, 5.6, 22.22], [-7.51, 1.08, 21.2], [-4.86, 6.5, 21.27], [-6.18, 3.79, 20.44], [-8.79, 3.83, 20.38], [-7.38, 6.29, 19.29], [-5.04, 1.32, 19.35], [-10.12, 5.59, 33.59], [-12.76, 1.94, 33.59], [-12.75, 4.76, 32.59], [-10.13, 2.77, 32.59], [-11.44, 0.2, 31.62], [-14.06, 0.2, 31.62], [-12.75, 2.89, 30.79], [-10.13, 4.64, 30.79], [-10.12, 1.98, 29.8], [-12.75, 5.55, 29.8], [-12.75, 1.1, 28.86], [-10.13, 6.42, 28.86], [-11.44, 3.76, 27.93], [-14.06, 3.76, 27.93], [-12.75, 6.42, 26.99], [-10.12, 1.1, 26.99], [-10.12, 5.55, 26.04], [-12.75, 1.98, 26.03], [-12.75, 4.67, 25.08], [-10.12, 2.86, 25.08], [-11.43, 0.2, 24.14], [-14.05, 0.18, 24.17], [-12.74, 2.85, 23.19], [-10.11, 4.7, 23.18], [-10.13, 2.02, 22.2], [-12.73, 5.53, 22.23], [-12.74, 1.02, 21.25], [-10.11, 6.52, 21.21], [-11.42, 3.84, 20.29], [-14.07, 3.72, 20.43], [-12.72, 6.26, 19.33], [-10.17, 1.31, 19.32]], "largest_force_eV_per_A": 0.048}, "notes_on_the_results": {"warnings": ["The joined cell has rearranged, moving an atom of Pt in Pt₂Si by 1.9 Å, and another search could end elsewhere."]}, "run_times": ["structure search with the learned potential PET-MAD and D3 (192 atoms): 691 s on 16 vCPUs (AMD EPYC).", "r²SCAN+rVV10 relaxation of a slab in our DFT code, 4 runs (96 to 192 atoms): 92 to 2,129 s each on 16 vCPUs (AMD EPYC, Intel Xeon).", "r²SCAN+rVV10 single point of a slab in our DFT code (192 atoms): 249 s on 60 vCPUs (AMD EPYC).", "r²SCAN+rVV10 single point of a slab in our DFT code, 2 runs (96 atoms): 132 to 145 s each on 16 vCPUs (AMD EPYC, Intel Xeon)."]}